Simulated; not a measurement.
{"formula": "Co2MnSi", "space_group": "P4/mmm", "property": "pair of antisites", "of": {"defect": "Mn and Si on each other's sites", "charge": 0}, "method": {"name": "r²SCAN supercell, relaxed in a fixed cell", "program": "dft", "known_error": "It wasn't checked against measurement; in our tests larger cells changed it by up to 0.52 eV, and may change it by more where the two atoms aren't neighbours or leave their sites."}, "notes": ["Two nearby atoms of unlike elements, from among Co, Mn and Si, were exchanged in a ferromagnetic supercell of 64 atoms that repeats every 9.7 Å, and all atoms were relaxed in the fixed cell.", "The remaining notes are on the crystal's structure and ground state.", "r²SCAN puts the magnetic metals Cr, Fe and Co too low in energy beside many of their compounds, so one that has been made can seem unstable, most of all where that element is among its competing phases.", "r²SCAN can give a metal moments that are too large, or that the real one lacks, and can choose the wrong order."], "structure": {"cell": {"a": 3.9, "c": 2.881}, "sites": [["Co", "2e", 0, 0.5, 0.5], ["Mn", "1a", 0, 0, 0], ["Si", "1c", 0.5, 0.5, 0]], "relaxed_in": "r²SCAN", "starting_structure": "a calculated one from the Open Quantum Materials Database"}, "values": {"energy_to_exchange_two_nearby_atoms_eV": 0.03}, "ground_state": {"method": "r²SCAN", "program": "dft", "energy_above_hull_meV_per_atom": 77, "magnetic_order": "ferromagnetic"}, "notes_on_the_results": {"notes": ["The cheapest pair is Mn–Si (2.76 Å), whose exchange takes 0.03 eV.", "The mean distance to the atoms that were nearest to each site goes from 2.42 to 2.39 Å with Si on Mn's site (8 Co) and from 2.42 to 2.46 Å with Mn on Si's site (8 Co).", "The exchanged atoms' moments: Mn +3.3 μB, against +3.1 on its own site. Each is counted in a sphere whose size follows the atom's shortest bond, so part of a change can come from that.", "A learned potential (PET-OMat) gave DFT its first guesses, and found no other low minimum by pushing the atoms around this pair, leaving aside any in which it goes back. Also relaxed: Co–Mn (2.42 Å), 1.17 eV higher. That comparison is only on the relaxation's coarser k-points. A further pair was relaxed only with that potential, which puts Co–Si (2.42 Å) higher, though it can misrank them.", "The remaining notes are on the crystal's structure and ground state.", "The crystal lies 77 meV per atom above another structure of this formula, one from the Materials Project in space group Fm-3m."]}, "run_times": {"this_property": ["The learned potential PET-OMat, relaxations of a supercell with an antisite pair (64 atoms, 3 defect positions): 29 s on 16 vCPUs (AMD EPYC).", "r²SCAN relaxation in a fixed cell, 4 runs (64 atoms, 3×3×3 k-mesh, spin-polarised): from 2.3 min (4 steps) to 4.9 min (5 steps) on 16 vCPUs (Intel Xeon), summing to 13 min.", "r²SCAN single point, 4 runs (64 atoms, spin-polarised): from 2.0 min (3×3×3 k-mesh) to 5.4 min (192 k-points) on 16 vCPUs (Intel Xeon), summing to 15 min.", "r²SCAN single point, 2 runs (4 atoms, spin-polarised): 8 s (432 k-points) and 24 s (3,072 k-points) on 4 vCPUs (Intel Xeon).", "Together these used 7.6 vCPU-hours.", "Its runs, timed or not, include those on the perfect crystal."]}}